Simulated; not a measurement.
{"formula": "AgNiTiS3", "space_group": "P2_1/m", "property": "Bader charges", "method": {"name": "r²SCAN, with Bader's analysis of the density", "program": "our DFT code", "known_error": "In our tests on over 100 crystals, our DFT code's and VASP's mean charges of an element differed by 0.01 e in the median, and by about 0.3 e at most, in perchlorates, where our DFT code's match a calculation with all the electrons."}, "notes": ["Sites are numbered by element in the order of the structure's list, and are given only where an element's atoms differ by 0.05 e or more.", "A Bader charge is not an oxidation state: in a salt it's usually smaller, and in an alloy it also counts how the atoms share the space.", "Our own script averages the atoms' charges, and gives any maximum of the density on a bond between two like atoms of a non-metal or metalloid to those atoms.", "Electrons between the atoms, as in an electride, count as an atom's unless the density has a maximum there.", "The remaining notes are on the crystal's structure and ground state.", "Without a U, r²SCAN can turn an insulating sulfide or selenide with moments into a metal, as r²SCAN did GaV₄S₈ in our tests, though most such metals had no gap in HSE06 either.", "r²SCAN can give a metal moments that are too large, or that the real one lacks, and can choose the wrong order."], "caution": "The crystal's structure or ground state is in some doubt; see the notes after the results.", "values": {"mean_charges_e": {"Ag": 0.49, "Ni": 0.43, "Ti": 1.79, "S": -0.91}, "charges_of_unlike_sites_e": {"S1": -0.86, "S2": -0.84, "S3": -1.01}, "mean_basin_volumes_Å3": {"Ag": 19.5, "Ni": 11.5, "Ti": 8.9, "S": 22.6}}, "structure": {"cell": {"a": 7.764, "b": 3.454, "c": 8.391, "beta": 106.67}, "sites": [["Ag", "2e", 0.1193, 0.25, 0.139], ["Ni", "2e", 0.4234, 0.25, 0.8913], ["Ti", "2e", 0.8032, 0.25, 0.3387], ["S", "2e", 0.3881, 0.25, 0.6233], ["S", "2e", 0.7211, 0.25, 0.0338], ["S", "2e", 0.9534, 0.25, 0.6498]], "relaxed_in": "r²SCAN", "starting_structure": "a calculated one from the Alexandria database"}, "ground_state": {"method": "r²SCAN", "program": "our DFT code", "energy_above_hull_meV_per_atom": 84, "magnetic_order": "ferromagnetic", "kind_of_order_is_decided_in_this_method": false}, "notes_on_the_results": {"notes": ["The remaining notes are on the crystal's structure and ground state.", "Started from a learned potential's guess instead, DFT relaxes the crystal into another form, with space group P2_1/m and 20.78 Å³ per atom, which is 25 meV per atom lower, and which the energy above the hull doesn't count.", "The magnetic order is undecided, since the lowest states are too close to rank with confidence."]}, "run_times": {"this_property": ["Our DFT code, r²SCAN single point with Bader charges (12 atoms, 420 k-points, spin-polarised): 60 s on 16 vCPUs (AMD EPYC)."]}}